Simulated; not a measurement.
{"formula": "CuMgScSe3", "space_group": "Cmcm", "property": "orbital make-up of the electronic states", "method": {"name": "r²SCAN, with Löwdin's projections of the states", "program": "our DFT code", "known_error": "In our tests on 61 crystals, our DFT code and VASP agreed within 0.05 eV on a centre and 1 point on a share nine times in ten, but another choice of orbitals often changes a share by 10 to 60% of itself, and typically moves a centre by 0.1 eV, or by 0.3 for an early metal's d and 0.7 for a metal's p."}, "notes": ["Our DFT code projects the states on free atoms' orbitals, made orthogonal by Löwdin's method, and our own script averages over energy, so counts and shares are approximate.", "A shell's centre is the mean energy of the middle 80% of its filled states, over all its element's atoms, and its marks are the means around their 10% and 90% points. Its count includes its share of the bonds, so a formally empty shell has one too.", "Energies are from the valence-band top, and states are counted down to −12 eV, or −17 for Sc 3d and Se 4p. A shell may have gaps between its marks, so its centre is a mean and needn't be a level. Weight in a distant band can pull a mark far out, and the centre too.", "The shares of the highest filled and the lowest empty state are means over any states that are degenerate with them. Those within 0.3 eV can differ, since a flatter band nearby can outweigh that state.", "The rest of the states lies in shells that aren't named, such as most elements' outer s, or in no orbital, as between the atoms. Most metals' empty p shells aren't projected on, so their neighbours' counts and shares take in part of that weight.", "The d shell of Sc is wide enough to take in part of the neighbours' states, so its weight in the filled states can be too high.", "These states are calculated without spin–orbit coupling, which would split Se 4p.", "The remaining notes are on the crystal's structure and ground state.", "r²SCAN puts Cu's and Ag's filled d levels too high, so such a compound's gap is typically 0.6 to 1.1 eV too narrow, and can close."], "structure": {"cell": {"a": 3.745, "b": 12.621, "c": 10.273}, "sites": [["Cu", "4c", 0, 0.48, 0.25], ["Mg", "4c", 0, 0.7694, 0.25], ["Sc", "4a", 0, 0, 0], ["Se", "4c", 0, 0.103, 0.25], ["Se", "8f", 0, 0.3584, 0.0719]], "relaxed_in": "r²SCAN", "starting_structure": "a calculated one from the Open Quantum Materials Database"}, "values": {"filled_shells": {"Cu 3d": {"electrons_per_atom": 9.7, "centre_eV": -2.5, "lower_mark_eV": -4.0, "upper_mark_eV": -1.1}, "Sc 3d": {"electrons_per_atom": 1.7, "centre_eV": null, "lower_mark_eV": null, "upper_mark_eV": -1.1}, "Se 4p": {"electrons_per_atom": 5.0, "centre_eV": -3.4, "lower_mark_eV": -5.4, "upper_mark_eV": -1.1}}, "shares_within_0.3_eV_of_the_valence_band_top_percent": {"Se 4p": 66, "Cu 3d": 28, "Sc 3d": 3, "the rest": 2}, "shares_within_0.3_eV_of_the_conduction_band_bottom_percent": {"Sc 3d": 76, "Se 4p": 8, "Cu 3d": 2, "the rest": 14}, "shares_of_the_highest_filled_state_percent": {"Se 4p": 74, "Cu 3d": 23, "the rest": 3}, "shares_of_the_lowest_empty_state_percent": {"Sc 3d": 81, "Se 4p": 6, "Cu 3d": 3, "the rest": 10}}, "ground_state": {"method": "r²SCAN", "program": "our DFT code", "energy_above_hull_meV_per_atom": 109, "magnetic_order": "none"}, "notes_on_the_results": {"notes": ["Part of Sc 3d lies far down, among the s bands, which pull its lower mark down to −8.9 eV, and can pull its centre too, which comes out at −3.09 eV, so neither is given as a value."]}, "run_times": {"this_property": ["Our DFT code, r²SCAN single point with density of states (12 atoms, 192 k-points, 1,536-point k-mesh for the density of states): 41 s on 16 vCPUs (AMD EPYC)."]}}